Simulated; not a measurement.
{"formula": "Ca2Eu2Bi2O", "space_group": "I4/mmm", "property": "band gap", "method": {"name": "HSE06, without phonons or spin–orbit coupling", "program": "our DFT code", "known_error": "In our tests on three rock-salt chalcogenides of divalent europium, HSE06's gap was 1 to 1.5 eV narrower than the measured one, and we have no test on its other compounds."}, "notes": ["Whether the gap is direct is judged in the zone of the magnetic cell, which is twice as large as the crystal's primitive cell and folds its bands.", "With divalent europium this gap depends on the code: VASP's is usually about 0.3 eV narrower than our DFT code's.", "Spin–orbit coupling, which is left out, may narrow or close this gap.", "In our tests on 266 insulators with bismuth, it took 0.45 eV off the gap in the median, and up to 1.7.", "HSE06 with spin–orbit coupling isn't set up here for magnets.", "The remaining notes are on the crystal's structure and ground state.", "r²SCAN can make the volume of a compound of divalent Eu 5% too small.", "The ground state's two gaps alone don't show whether spin–orbit coupling has inverted the bands."], "caution": "The crystal's structure or ground state is in some doubt; see the notes after the results.", "values": {"band_gap_eV": 0.63, "gap_type": "direct", "least_direct_gap_eV": 0.63, "band_gap_with_spin_orbit_eV": null}, "structure": {"cell": {"a": 4.842, "c": 16.699}, "sites": [["Ca", "4e", 0, 0, 0.1658], ["Eu", "4c", 0, 0.5, 0], ["Bi", "4e", 0, 0, 0.3577], ["O", "2a", 0, 0, 0]], "relaxed_in": "r²SCAN+rVV10", "starting_structure": "a calculated one from the Open Quantum Materials Database"}, "ground_state": {"method": "r²SCAN+rVV10", "program": "our DFT code", "energy_above_hull_meV_per_atom": 86, "band_gap_eV": 0.0, "band_gap_with_spin_orbit_eV": 0.09, "magnetic_order": "antiferromagnetic", "kind_of_order_is_decided_in_this_method": false}, "notes_on_the_results": {"notes": ["The structure was relaxed as a metal's, since r²SCAN+rVV10 leaves it no gap.", "The remaining notes are on the crystal's structure and ground state.", "The crystal lies 86 meV per atom above another structure of this formula, one from OQMD in space group I4/mmm too but with its atoms arranged differently.", "The magnetic order is undecided, since the lowest states are too close to rank with confidence.", "r²SCAN puts europium's filled 4f states too high, which often closes a gap. In that functional the crystal's electrons nearly fill whole bands, so the real one may well be a semiconductor.", "r²SCAN+rVV10 can choose the wrong magnetic order in a metal."]}, "run_times": {"this_property": ["Our DFT code, HSE06 single point with band energies, 2 runs (14 atoms, 36 k-points, spin-polarised): 75 s (bands at 3 k-points) and 1.7 min (bands at 6 k-points) on 16 vCPUs (Intel Xeon).", "Our DFT code, HSE06 single point with band energies (14 atoms, 36 k-points, bands at 6 k-points, spin-polarised): 49 s on 32 vCPUs (Intel Xeon).", "Our DFT code, PBEsol+U single point, 2 runs (14 atoms, 9 k-points, spin-polarised): 14 s each on 4 vCPUs (Intel Xeon).", "Our DFT code, PBEsol+U search for the lowest filling of the orbitals (14 atoms, 9 k-points, spin-polarised, light settings): 36 s on 4 vCPUs (Intel Xeon).", "Together these used 78 vCPU-minutes."]}}